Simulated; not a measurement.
{"formula": "KP", "space_group": "P2_12_12_1", "property": "refractive index and optical absorption", "method": {"name": "r²SCAN+rVV10 by independent particles, moved to HSE06's gap, without excitons, local fields, phonons or spin–orbit coupling", "program": "dft", "known_error": "In our tests on 54 crystals with direct gaps over 1.2 eV, it missed the refractive index measured below the gap by 3% on average, while Abbe numbers were about a quarter too high, and absorption near the edge was often only half the measured."}, "notes": ["The onsets share the error of HSE06's gap. In our tests on 150 semiconductors to which it gave 1 to 4 eV, HSE06 missed the measured gap by 0.3 eV on average, and was up to about 1 eV too narrow in ionic ones.", "The remaining notes are on the crystal's structure and ground state.", "The gap in r²SCAN+rVV10 is typically 20 to 30% too narrow, by our tests."], "caution": "The crystal's structure or ground state is in some doubt; see the notes after the results.", "structure": {"cell": {"a": 6.002, "b": 6.465, "c": 11.217}, "sites": [["K", "4a", 0.0995, 0.1185, 0.4146], ["K", "4a", 0.1697, 0.3409, 0.7782], ["P", "4a", 0.0932, 0.5796, 0.5278], ["P", "4a", 0.1705, 0.186, 0.1032]], "relaxed_in": "r²SCAN+rVV10", "starting_structure": "a measured one from the Crystallography Open Database"}, "values": {"refractive_index_at_long_wavelengths": 2.45, "electronic_permittivity": 5.98, "refractive_index_at_589_nm": 2.84, "refractive_index_at_589_nm_by_polarisation": {"along a": 3.31, "along b": 2.63, "along c": 2.54}, "birefringence_at_long_wavelengths": 0.447, "birefringence_at_589_nm": 0.765, "abbe_number": null, "onset_of_direct_absorption_at_1_per_μm_eV": 1.82, "onset_above_band_gap_eV": 0.01, "onset_of_direct_absorption_at_10_per_μm_eV": 2.38, "direct_absorption_at_589_nm_per_μm": 4.4, "efficiency_of_an_ideal_solar_cell_0.5_μm_thick_by_direct_absorption_percent": 26.0}, "ground_state": {"method": "r²SCAN+rVV10", "program": "dft", "energy_above_hull_meV_per_atom": 0, "magnetic_order": "none"}, "notes_on_the_results": {"notes": ["Every transition is moved up by 0.44 eV, which makes the least direct gap 1.81 eV, as in HSE06. That is also its band gap.", "The transition across r²SCAN+rVV10's least direct gap, at Γ, is weak: its Kane energy 2|p|²/m is 0.83 eV, as a mean over polarisations (2.5 along a, 0.00 along b and 0.00 along c). The first transition at that point whose mean Kane energy is 1 eV or more lies 1.66 eV higher.", "Some polarisation reaches 1 per μm at 1.81 eV, and at 2.14 eV all of them do, a spread of 0.33 eV. By axis, it is first reached at 1.81 eV along a, 2.05 eV along b and 2.14 eV along c.", "Up to 9 eV, the mean ε₂, smoothed, has peaks of 2.5 at 2.5 eV, 9.4 at 3.5 eV, 7.4 at 5.5 eV and 6.6 at 6.9 eV.", "Light of 589 nm lies above the direct gap, so the index there is the real part of a complex one, which we haven't tested and which can change fast with the wavelength. The mean index doesn't rise from 656 nm to 486, where it is 2.82 and 2.70, so it has no Abbe number.", "Sunlight (AM1.5G) offers 19.4 mA/cm² above the band gap of 1.81 eV, of which a film 500 nm thick on a mirror, with no reflection at its front, absorbs 18.7. With only the radiative loss of a perfect absorber with that gap, a film's efficiency would be 26.0%.", "The remaining notes are on the crystal's structure and ground state.", "Only estimates put some other structures of this formula higher, so one may still be lower. They rest partly on stored DFT results in the DFT code's r²SCAN, shifted by a fit to the scale of the DFT code's r²SCAN+rVV10, and partly on a structure that a learned potential relaxed, and DFT didn't."]}, "run_times": {"this_property": ["HSE06 single point with band energies (16 atoms, 54 k-points, bands at 3 k-points): 30 s on 32 vCPUs (AMD EPYC).", "r²SCAN+rVV10 single point with independent-particle optics, 2 runs (16 atoms, 48 k-points): 37 s (1 k-point for the optics, 25 empty bands) and 8.9 min (78 empty bands) on 4 vCPUs (AMD EPYC).", "Together these used 54 vCPU-minutes."]}}